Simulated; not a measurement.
{"material": "amorphous Al₀.₈Ti₀.₂O₁.₆ on GaN", "family": "amorphous insulators on GaN and silicon carbide", "design": {"channel": "GaN", "host": "Al", "guest": "Ti", "share": 0.2, "nitrogen": 0}, "what": "one periodic stack of amorphous Al₀.₈Ti₀.₂O₁.₆ and GaN(0001), with two interfaces", "formula": "Al40Ga120Ti10H18N120O89", "method": "Quenched from the melt with the learned potential PET-MAD, and partly relaxed in r²SCAN with the channel's inner planes held. The barriers use this stack's line-up, HSE06 edges for the channel, and dielectric-dependent PBE0 edges for the vibrating glass. The channel is two mirrored halves, whose backs are capped with hydrogen and face each other across a gap.", "check_against_measurements": {"summary": "Barriers for holes were compared with 18 photoemission values from three groups, mostly of simple oxides on GaN. A change of insulator within one group's values was 0.63 eV off, against 1.03 eV for predicting no change, but among the metal oxides alone it was hardly better than predicting no change. Barriers for electrons failed the same check (1.6 eV off, no better than no change), and oxynitrides, the interface's own dipole and the other properties are unchecked.", "properties": {"barrier for holes": {"bar": "missed, with an error in a change of 0.63 eV, where 0.5 was allowed and predicting no change gives 1.03", "least_change_taken_as_resolved": "0.65 eV"}}, "failed": {"barrier for electrons": "an error in a change of 1.63 eV, against a bar of 0.50 and 1.60 for predicting no change"}}, "known_limit": "Against 12 measured cases on GaN and SiC, ten of this method's conduction edges were within about 0.8 eV, as often high as low. MgO's was about 3 eV too low, and that of an oxide of Al and Ti 1.5 eV too high. So a change in the barrier for electrons between insulators was no better than predicting none.", "caveats": ["By our own rule, a cell is partly crystallised if its cations' strongest Bragg peak is over half a perfect crystal's. Glassy ones have 0.15 to 0.4 of it, and some lie between.", "The hybrid's gaps of these glasses can miss those of real films by about 2 eV either way. Silica's is 9.9 eV against a measured 8.9 (Afanas'ev and Stesmans, 2000), and MgO's barriers on GaN are 2.3 eV for holes and 0.1 for electrons, against a measured 1.2 and 2.8 (Supardan and colleagues, 2019)."], "why_null": "On GaN, this method put the conduction edge about 3 eV too low for MgO, and 1.5 eV too high for an oxide of Al and Ti, so it gives no barrier for electrons for insulators like those.", "against_photoemission": "This very pair wasn't compared. In the check's Al₀.₆₄Ti₀.₃₆O₁.₆₈ on GaN, the insulator's conduction edge over the channel's valence edge is 1.55 eV above one group's measured value, and the barrier for holes is 0.66 eV above one group's measured value. This design may miss by another amount.", "quench_ps": 13.8, "partly_crystallised": false, "strongest_bragg_peak_of_the_cations": 0.235, "barriers_ev": {"electrons": null, "holes": 1.567}, "r2scan_gap_at_one_k_point_ev": 1.77, "largest_force_left_ev_angstrom": 0.193, "structure_from_learned_potential": {"lattice_angstrom": [[9.567, 5.524, 0.0], [-9.567, 5.524, 0.0], [0.0, 0.0, 46.204]], "sites_fractional": [["Ga", 0.0056, 0.5022, 0.607], ["Ga", 0.1652, 0.8382, 0.61], ["Ga", 0.9996, 0.0031, 0.6063], ["Ga", 0.1766, 0.3356, 0.6086], ["Ga", 0.336, 0.6714, 0.608], ["Ga", 0.3373, 0.1662, 0.6086], ["Ga", 0.5064, 0.4992, 0.609], ["Ga", 0.6668, 0.8354, 0.6069], ["Ga", 0.5038, 0.0006, 0.6043], ["Ga", 0.6673, 0.3299, 0.607], ["Ga", 0.8372, 0.6752, 0.607], ["Ga", 0.8362, 0.1704, 0.6075], ["N", 0.1688, 0.6714, 0.5945], ["N", 0.3333, 0.9985, 0.5935], ["N", 0.171, 0.1665, 0.5939], ["N", 0.3419, 0.5067, 0.5946], ["N", 0.5005, 0.8314, 0.5926], ["N", 0.5021, 0.3329, 0.5935], ["N", 0.6681, 0.6697, 0.5937], ["N", 0.8322, 0.0029, 0.5932], ["N", 0.6717, 0.1677, 0.5916], ["N", 0.8355, 0.5029, 0.5952], ["N", 0.0016, 0.8373, 0.5927], ["N", 0.0068, 0.3345, 0.5941], ["Ga", 0.1674, 0.6682, 0.5517], ["Ga", 0.3322, 0.9995, 0.5514], ["Ga", 0.1677, 0.1667, 0.5515], ["Ga", 0.335, 0.5013, 0.5519], ["Ga", 0.4998, 0.8324, 0.5507], ["Ga", 0.4999, 0.3331, 0.5514], ["Ga", 0.6664, 0.6668, 0.5514], ["Ga", 0.833, 0.0005, 0.551], ["Ga", 0.6677, 0.1669, 0.5503], ["Ga", 0.8335, 0.5004, 0.5517], ["Ga", 0.0007, 0.8339, 0.551], ["Ga", 0.0012, 0.333, 0.5515], ["N", 0.0, 0.5, 0.5372], ["N", 0.1667, 0.8333, 0.5372], ["N", 0.0, 0.0, 0.5372], ["N", 0.1667, 0.3333, 0.5372], ["N", 0.3333, 0.6667, 0.5372], ["N", 0.3333, 0.1667, 0.5372], ["N", 0.5, 0.5, 0.5372], ["N", 0.6667, 0.8333, 0.5372], ["N", 0.5, 0.0, 0.5372], ["N", 0.6667, 0.3333, 0.5372], ["N", 0.8333, 0.6667, 0.5372], ["N", 0.8333, 0.1667, 0.5372], ["Ga", 0.0, 0.5, 0.4948], ["Ga", 0.1667, 0.8333, 0.4948], ["Ga", 0.0, 0.0, 0.4948], ["Ga", 0.1667, 0.3333, 0.4948], ["Ga", 0.3333, 0.6667, 0.4948], ["Ga", 0.3333, 0.1667, 0.4948], ["Ga", 0.5, 0.5, 0.4948], ["Ga", 0.6667, 0.8333, 0.4948], ["Ga", 0.5, 0.0, 0.4948], ["Ga", 0.6667, 0.3333, 0.4948], ["Ga", 0.8333, 0.6667, 0.4948], ["Ga", 0.8333, 0.1667, 0.4948], ["N", 0.1667, 0.6667, 0.481], ["N", 0.3333, 1.0, 0.481], ["N", 0.1667, 0.1667, 0.481], ["N", 0.3333, 0.5, 0.481], ["N", 0.5, 0.8333, 0.481], ["N", 0.5, 0.3333, 0.481], ["N", 0.6667, 0.6667, 0.481], ["N", 0.8333, 1.0, 0.481], ["N", 0.6667, 0.1667, 0.481], ["N", 0.8333, 0.5, 0.481], ["N", 0.0, 0.8333, 0.481], ["N", 1.0, 0.3333, 0.481], ["Ga", 0.1667, 0.6667, 0.4386], ["Ga", 0.3333, 1.0, 0.4386], ["Ga", 0.1667, 0.1667, 0.4386], ["Ga", 0.3333, 0.5, 0.4386], ["Ga", 0.5, 0.8333, 0.4386], ["Ga", 0.5, 0.3333, 0.4386], ["Ga", 0.6667, 0.6667, 0.4386], ["Ga", 0.8333, 1.0, 0.4386], ["Ga", 0.6667, 0.1667, 0.4386], ["Ga", 0.8333, 0.5, 0.4386], ["Ga", 0.0, 0.8333, 0.4386], ["Ga", 1.0, 0.3333, 0.4386], ["N", 0.0, 0.5, 0.4248], ["N", 0.1667, 0.8333, 0.4248], ["N", 0.0, 0.0, 0.4248], ["N", 0.1667, 0.3333, 0.4248], ["N", 0.3333, 0.6667, 0.4248], ["N", 0.3333, 0.1667, 0.4248], ["N", 0.5, 0.5, 0.4248], ["N", 0.6667, 0.8333, 0.4248], ["N", 0.5, 0.0, 0.4248], ["N", 0.6667, 0.3333, 0.4248], ["N", 0.8333, 0.6667, 0.4248], ["N", 0.8333, 0.1667, 0.4248], ["Ga", 0.0, 0.5, 0.3824], ["Ga", 0.1667, 0.8333, 0.3824], ["Ga", 0.0, 0.0, 0.3824], ["Ga", 0.1667, 0.3333, 0.3824], ["Ga", 0.3333, 0.6667, 0.3824], ["Ga", 0.3333, 0.1667, 0.3824], ["Ga", 0.5, 0.5, 0.3824], ["Ga", 0.6667, 0.8333, 0.3824], ["Ga", 0.5, 0.0, 0.3824], ["Ga", 0.6667, 0.3333, 0.3824], ["Ga", 0.8333, 0.6667, 0.3824], ["Ga", 0.8333, 0.1667, 0.3824], ["N", 0.1667, 0.6667, 0.3686], ["N", 0.3333, 1.0, 0.3686], ["N", 0.1667, 0.1667, 0.3686], ["N", 0.3333, 0.5, 0.3686], ["N", 0.5, 0.8333, 0.3686], ["N", 0.5, 0.3333, 0.3686], ["N", 0.6667, 0.6667, 0.3686], ["N", 0.8333, 1.0, 0.3686], ["N", 0.6667, 0.1667, 0.3686], ["N", 0.8333, 0.5, 0.3686], ["N", 0.0, 0.8333, 0.3686], ["N", 1.0, 0.3333, 0.3686], ["H", 0.3333, 1.0, 0.3465], ["H", 0.1667, 0.1667, 0.3465], ["H", 0.3333, 0.5, 0.3465], ["H", 0.5, 0.8333, 0.3465], ["H", 0.6667, 0.6667, 0.3465], ["H", 0.6667, 0.1667, 0.3465], ["H", 0.8333, 0.5, 0.3465], ["H", 0.0, 0.8333, 0.3465], ["H", 1.0, 0.3333, 0.3465], ["Ga", 0.9953, 0.5018, 0.0004], ["Ga", 0.1666, 0.8312, 0.9996], ["Ga", 0.9968, 0.0025, 0.9993], ["Ga", 0.1672, 0.3333, 0.9985], ["Ga", 0.3247, 0.6602, 0.9994], ["Ga", 0.3284, 0.1629, 0.0005], ["Ga", 0.494, 0.5031, 0.0002], ["Ga", 0.6699, 0.8339, 0.0013], ["Ga", 0.5008, 0.002, 0.9997], ["Ga", 0.6651, 0.3281, 0.9998], ["Ga", 0.8239, 0.6605, 0.0001], ["Ga", 0.8305, 0.165, 0.0002], ["N", 0.1629, 0.6658, 0.0146], ["N", 0.3319, 0.9979, 0.0141], ["N", 0.1642, 0.1665, 0.0141], ["N", 0.3274, 0.4978, 0.0147], ["N", 0.4966, 0.8303, 0.0115], ["N", 0.4971, 0.3333, 0.0117], ["N", 0.6624, 0.6644, 0.0152], ["N", 0.8333, 0.0013, 0.0152], ["N", 0.6649, 0.1639, 0.015], ["N", 0.8285, 0.4978, 0.0148], ["N", 0.9964, 0.8316, 0.0111], ["N", 0.9994, 0.3344, 0.0119], ["Ga", 0.1664, 0.6666, 0.0563], ["Ga", 0.3334, 0.9996, 0.0562], ["Ga", 0.1663, 0.167, 0.056], ["Ga", 0.3324, 0.4996, 0.0563], ["Ga", 0.4993, 0.8328, 0.0554], ["Ga", 0.5, 0.3337, 0.0554], ["Ga", 0.6663, 0.6662, 0.0567], ["Ga", 0.8338, 0.0005, 0.0566], ["Ga", 0.6666, 0.1663, 0.0565], ["Ga", 0.8328, 0.4997, 0.0564], ["Ga", 0.9996, 0.8333, 0.0552], ["Ga", 0.0004, 0.3335, 0.0554], ["N", 0.0, 0.5, 0.0701], ["N", 0.1667, 0.8333, 0.0701], ["N", 0.0, 0.0, 0.0701], ["N", 0.1667, 0.3333, 0.0701], ["N", 0.3333, 0.6667, 0.0701], ["N", 0.3333, 0.1667, 0.0701], ["N", 0.5, 0.5, 0.0701], ["N", 0.6667, 0.8333, 0.0701], ["N", 0.5, 0.0, 0.0701], ["N", 0.6667, 0.3333, 0.0701], ["N", 0.8333, 0.6667, 0.0701], ["N", 0.8333, 0.1667, 0.0701], ["Ga", 0.0, 0.5, 0.1124], ["Ga", 0.1667, 0.8333, 0.1124], ["Ga", 0.0, 0.0, 0.1124], ["Ga", 0.1667, 0.3333, 0.1124], ["Ga", 0.3333, 0.6667, 0.1124], ["Ga", 0.3333, 0.1667, 0.1124], ["Ga", 0.5, 0.5, 0.1124], ["Ga", 0.6667, 0.8333, 0.1124], ["Ga", 0.5, 0.0, 0.1124], ["Ga", 0.6667, 0.3333, 0.1124], ["Ga", 0.8333, 0.6667, 0.1124], ["Ga", 0.8333, 0.1667, 0.1124], ["N", 0.1667, 0.6667, 0.1263], ["N", 0.3333, 1.0, 0.1263], ["N", 0.1667, 0.1667, 0.1263], ["N", 0.3333, 0.5, 0.1263], ["N", 0.5, 0.8333, 0.1263], ["N", 0.5, 0.3333, 0.1263], ["N", 0.6667, 0.6667, 0.1263], ["N", 0.8333, 1.0, 0.1263], ["N", 0.6667, 0.1667, 0.1263], ["N", 0.8333, 0.5, 0.1263], ["N", 0.0, 0.8333, 0.1263], ["N", 1.0, 0.3333, 0.1263], ["Ga", 0.1667, 0.6667, 0.1686], ["Ga", 0.3333, 1.0, 0.1686], ["Ga", 0.1667, 0.1667, 0.1686], ["Ga", 0.3333, 0.5, 0.1686], ["Ga", 0.5, 0.8333, 0.1686], ["Ga", 0.5, 0.3333, 0.1686], ["Ga", 0.6667, 0.6667, 0.1686], ["Ga", 0.8333, 1.0, 0.1686], ["Ga", 0.6667, 0.1667, 0.1686], ["Ga", 0.8333, 0.5, 0.1686], ["Ga", 0.0, 0.8333, 0.1686], ["Ga", 1.0, 0.3333, 0.1686], ["N", 0.0, 0.5, 0.1825], ["N", 0.1667, 0.8333, 0.1825], ["N", 0.0, 0.0, 0.1825], ["N", 0.1667, 0.3333, 0.1825], ["N", 0.3333, 0.6667, 0.1825], ["N", 0.3333, 0.1667, 0.1825], ["N", 0.5, 0.5, 0.1825], ["N", 0.6667, 0.8333, 0.1825], ["N", 0.5, 0.0, 0.1825], ["N", 0.6667, 0.3333, 0.1825], ["N", 0.8333, 0.6667, 0.1825], ["N", 0.8333, 0.1667, 0.1825], ["Ga", 0.0, 0.5, 0.2248], ["Ga", 0.1667, 0.8333, 0.2248], ["Ga", 0.0, 0.0, 0.2248], ["Ga", 0.1667, 0.3333, 0.2248], ["Ga", 0.3333, 0.6667, 0.2248], ["Ga", 0.3333, 0.1667, 0.2248], ["Ga", 0.5, 0.5, 0.2248], ["Ga", 0.6667, 0.8333, 0.2248], ["Ga", 0.5, 0.0, 0.2248], ["Ga", 0.6667, 0.3333, 0.2248], ["Ga", 0.8333, 0.6667, 0.2248], ["Ga", 0.8333, 0.1667, 0.2248], ["N", 0.1667, 0.6667, 0.2387], ["N", 0.3333, 1.0, 0.2387], ["N", 0.1667, 0.1667, 0.2387], ["N", 0.3333, 0.5, 0.2387], ["N", 0.5, 0.8333, 0.2387], ["N", 0.5, 0.3333, 0.2387], ["N", 0.6667, 0.6667, 0.2387], ["N", 0.8333, 1.0, 0.2387], ["N", 0.6667, 0.1667, 0.2387], ["N", 0.8333, 0.5, 0.2387], ["N", 0.0, 0.8333, 0.2387], ["N", 1.0, 0.3333, 0.2387], ["H", 0.3333, 1.0, 0.2608], ["H", 0.1667, 0.1667, 0.2608], ["H", 0.3333, 0.5, 0.2608], ["H", 0.5, 0.8333, 0.2608], ["H", 0.6667, 0.6667, 0.2608], ["H", 0.6667, 0.1667, 0.2608], ["H", 0.8333, 0.5, 0.2608], ["H", 0.0, 0.8333, 0.2608], ["H", 1.0, 0.3333, 0.2608], ["O", 0.3732, 0.4931, 0.8079], ["Al", 0.8087, 0.7812, 0.7202], ["O", 0.522, 0.3093, 0.8197], ["Al", 0.7525, 0.574, 0.7668], ["O", 0.815, 0.485, 0.6781], ["Al", 0.3513, 0.2811, 0.8942], ["O", 0.9505, 0.0254, 0.7471], ["Al", 0.5932, 0.896, 0.7238], ["O", 0.5528, 0.13, 0.8612], ["O", 0.8004, 0.5033, 0.9091], ["O", 0.9183, 0.7188, 0.703], ["Al", 0.9341, 0.6049, 0.8825], ["Al", 0.8286, 0.9938, 0.9425], ["O", 0.3853, 0.1647, 0.6471], ["Al", 0.4885, 0.8518, 0.6678], ["Al", 0.704, 0.446, 0.8269], ["Al", 0.6763, 0.3334, 0.8906], ["O", 0.7818, 0.8469, 0.8609], ["O", 0.206, 0.828, 0.9596], ["Al", 0.4552, 0.4224, 0.8299], ["O", 0.1218, 0.529, 0.7989], ["O", 0.1882, 0.1532, 0.9073], ["Ti", 0.5706, 0.0925, 0.7711], ["O", 0.683, 0.2803, 0.6449], ["Al", 0.6896, 0.1034, 0.8468], ["Al", 0.1902, 0.6267, 0.879], ["O", 0.6261, 0.1231, 0.8113], ["Al", 0.0647, 0.0653, 0.7154], ["Al", 0.2941, 0.0757, 0.7614], ["O", 0.6249, 0.7728, 0.7996], ["O", 0.2915, 0.5904, 0.907], ["O", 0.634, 0.5581, 0.8301], ["Al", 0.6967, 0.7381, 0.8323], ["O", 0.2077, 0.1623, 0.7434], ["O", 0.7698, 0.4267, 0.8585], ["Ti", 0.8049, 0.8775, 0.7771], ["O", 0.7654, 0.6062, 0.9611], ["O", 0.5238, 0.9957, 0.6435], ["O", 0.8615, 0.8068, 0.8098], ["O", 0.3391, 0.9909, 0.9093], ["Al", 0.3235, 0.5065, 0.9395], ["O", 0.0388, 0.0228, 0.8459], ["Al", 0.9743, 0.1306, 0.8305], ["O", 0.3323, 0.7981, 0.8704], ["O", 0.6556, 0.8555, 0.6479], ["O", 0.3878, 0.433, 0.7037], ["O", 0.0172, 0.4822, 0.6472], ["Ti", 0.2255, 0.8813, 0.7017], ["Al", 0.3676, 0.5232, 0.8801], ["Al", 0.4749, 0.1332, 0.826], ["O", 0.4767, 0.7433, 0.7019], ["O", 0.8989, 0.0497, 0.796], ["Ti", 0.0815, 0.1636, 0.772], ["O", 0.6562, 0.6366, 0.7033], ["Al", 0.67, 0.1294, 0.9391], ["O", 0.2433, 0.3465, 0.6447], ["Ti", 0.6751, 0.8594, 0.8924], ["O", 0.2629, 0.6092, 0.9611], ["Al", 0.2868, 0.8742, 0.8131], ["O", 0.3794, 0.4338, 0.912], ["O", 0.875, 0.9556, 0.9077], ["O", 0.3523, 0.3661, 0.8602], ["Ti", 0.9383, 0.5605, 0.713], ["O", 0.0508, 0.5558, 0.7421], ["O", 0.0017, 0.0476, 0.9599], ["O", 0.132, 0.8456, 0.6484], ["O", 0.7249, 0.2285, 0.9086], ["Al", 0.849, 0.3459, 0.6643], ["O", 0.3565, 0.5961, 0.7553], ["O", 0.8329, 0.529, 0.7993], ["O", 0.2274, 0.5146, 0.856], ["O", 0.5798, 0.5004, 0.6459], ["Al", 0.4497, 0.7827, 0.8464], ["O", 0.8661, 0.1712, 0.8486], ["O", 0.2875, 0.1178, 0.9612], ["O", 0.5025, 0.0378, 0.96], ["Al", 0.9508, 0.9165, 0.8777], ["O", 0.717, 0.2116, 0.7505], ["Ti", 0.8086, 0.0041, 0.6666], ["O", 0.9846, 0.5441, 0.9612], ["Ti", 0.5108, 0.1404, 0.6654], ["O", 0.081, 0.2166, 0.6983], ["Al", 0.2004, 0.4499, 0.821], ["O", 0.1821, 0.4744, 0.6928], ["Al", 0.8133, 0.4838, 0.9458], ["Al", 0.1663, 0.5208, 0.7614], ["Al", 0.0167, 0.5991, 0.8151], ["Al", 0.1675, 0.1644, 0.9437], ["O", 0.9655, 0.9936, 0.6458], ["Al", 0.0466, 0.9137, 0.8171], ["Al", 0.1469, 0.6572, 0.9428], ["O", 0.761, 0.4751, 0.7377], ["O", 0.3332, 0.698, 0.6494], ["Al", 0.0441, 0.3424, 0.7151], ["O", 0.7308, 0.8341, 0.9638], ["O", 0.6877, 0.8257, 0.741], ["O", 0.678, 0.9978, 0.6932], ["O", 0.6038, 0.9293, 0.8592], ["O", 0.5056, 0.6672, 0.8586], ["O", 0.4866, 0.5624, 0.9624], ["O", 0.8462, 0.7182, 0.6472], ["Al", 0.4834, 0.6214, 0.7823], ["O", 0.24, 0.9252, 0.7388], ["O", 0.0822, 0.6336, 0.9071], ["Al", 0.2374, 0.3553, 0.6809], ["O", 0.5069, 0.2892, 0.8954], ["O", 0.1293, 0.6859, 0.6938], ["O", 0.5775, 0.5535, 0.7631], ["O", 0.6249, 0.7001, 0.9115], ["O", 0.8051, 0.1271, 0.9613], ["O", 0.3741, 0.7817, 0.8137], ["O", 0.3777, 0.0279, 0.7914], ["Al", 0.6363, 0.2926, 0.7319], ["Al", 0.3356, 0.998, 0.9452], ["O", 0.8539, 0.1806, 0.6496], ["O", 0.7038, 0.3193, 0.9615], ["Ti", 0.482, 0.5914, 0.721], ["O", 0.0399, 0.5914, 0.8529], ["O", 0.4027, 0.9439, 0.6887], ["O", 0.2071, 0.3338, 0.9587], ["O", 0.1029, 0.786, 0.8097], ["O", 0.3128, 0.9964, 0.8421], ["O", 0.5727, 0.2445, 0.6974], ["O", 0.0934, 0.3379, 0.752], ["O", 0.971, 0.774, 0.8763], ["O", 0.1358, 0.9851, 0.6929], ["O", 0.906, 0.3581, 0.7015], ["Ti", 0.7196, 0.5767, 0.6707], ["Al", 0.6538, 0.6668, 0.9465], ["Al", 0.0003, 0.8705, 0.6658], ["O", 0.1474, 0.0455, 0.7903], ["Al", 0.1713, 0.5926, 0.6687], ["O", 0.855, 0.752, 0.7566], ["O", 0.6653, 0.9685, 0.9219], ["O", 0.5236, 0.9331, 0.7534], ["Al", 0.3881, 0.9807, 0.8757], ["O", 0.4824, 0.1975, 0.7539], ["O", 0.8863, 0.9291, 0.6956], ["O", 0.1127, 0.2717, 0.811]]}, "structure_after_r2scan": {"lattice_angstrom": [[9.567, 5.524, 0.0], [-9.567, 5.524, 0.0], [0.0, 0.0, 46.204]], "sites_fractional": [["Ga", 0.0043, 0.5037, 0.6067], ["Ga", 0.1629, 0.8399, 0.6097], ["Ga", 0.9978, 0.0039, 0.6068], ["Ga", 0.1746, 0.3369, 0.609], ["Ga", 0.3344, 0.6733, 0.6085], ["Ga", 0.3362, 0.1674, 0.6087], ["Ga", 0.5047, 0.501, 0.6087], ["Ga", 0.6656, 0.8366, 0.6072], ["Ga", 0.5023, 0.0019, 0.6045], ["Ga", 0.6659, 0.3309, 0.6066], ["Ga", 0.8352, 0.6759, 0.6065], ["Ga", 0.8352, 0.1719, 0.6073], ["N", 0.1678, 0.673, 0.5944], ["N", 0.3323, 0.9999, 0.5935], ["N", 0.1696, 0.1677, 0.5943], ["N", 0.3399, 0.508, 0.5948], ["N", 0.4993, 0.8328, 0.5928], ["N", 0.5011, 0.3343, 0.5935], ["N", 0.6665, 0.671, 0.5935], ["N", 0.8311, 0.004, 0.5932], ["N", 0.6704, 0.1686, 0.5916], ["N", 0.8343, 0.5041, 0.5949], ["N", 0.9997, 0.8388, 0.5925], ["N", 0.0056, 0.3361, 0.594], ["Ga", 0.1674, 0.6685, 0.5518], ["Ga", 0.3321, 0.9997, 0.5515], ["Ga", 0.1675, 0.1668, 0.5518], ["Ga", 0.3347, 0.5015, 0.552], ["Ga", 0.4997, 0.8325, 0.5508], ["Ga", 0.4997, 0.3332, 0.5514], ["Ga", 0.6662, 0.6671, 0.5513], ["Ga", 0.8329, 0.0005, 0.5511], ["Ga", 0.6676, 0.1669, 0.5503], ["Ga", 0.8334, 0.5006, 0.5516], ["Ga", 0.0006, 0.8343, 0.551], ["Ga", 0.0011, 0.3332, 0.5515], ["N", 0.0, 0.5, 0.5372], ["N", 0.1667, 0.8333, 0.5372], ["N", 0.0, 0.0, 0.5372], ["N", 0.1667, 0.3333, 0.5372], ["N", 0.3333, 0.6667, 0.5372], ["N", 0.3333, 0.1667, 0.5372], ["N", 0.5, 0.5, 0.5372], ["N", 0.6667, 0.8333, 0.5372], ["N", 0.5, 0.0, 0.5372], ["N", 0.6667, 0.3333, 0.5372], ["N", 0.8333, 0.6667, 0.5372], ["N", 0.8333, 0.1667, 0.5372], ["Ga", 0.0, 0.5, 0.4948], ["Ga", 0.1667, 0.8333, 0.4948], ["Ga", 0.0, 0.0, 0.4948], ["Ga", 0.1667, 0.3333, 0.4948], ["Ga", 0.3333, 0.6667, 0.4948], ["Ga", 0.3333, 0.1667, 0.4948], ["Ga", 0.5, 0.5, 0.4948], ["Ga", 0.6667, 0.8333, 0.4948], ["Ga", 0.5, 0.0, 0.4948], ["Ga", 0.6667, 0.3333, 0.4948], ["Ga", 0.8333, 0.6667, 0.4948], ["Ga", 0.8333, 0.1667, 0.4948], ["N", 0.1667, 0.6667, 0.481], ["N", 0.3333, 1.0, 0.481], ["N", 0.1667, 0.1667, 0.481], ["N", 0.3333, 0.5, 0.481], ["N", 0.5, 0.8333, 0.481], ["N", 0.5, 0.3333, 0.481], ["N", 0.6667, 0.6667, 0.481], ["N", 0.8333, 1.0, 0.481], ["N", 0.6667, 0.1667, 0.481], ["N", 0.8333, 0.5, 0.481], ["N", 0.0, 0.8333, 0.481], ["N", 1.0, 0.3333, 0.481], ["Ga", 0.1667, 0.6667, 0.4386], ["Ga", 0.3333, 1.0, 0.4386], ["Ga", 0.1667, 0.1667, 0.4386], ["Ga", 0.3333, 0.5, 0.4386], ["Ga", 0.5, 0.8333, 0.4386], ["Ga", 0.5, 0.3333, 0.4386], ["Ga", 0.6667, 0.6667, 0.4386], ["Ga", 0.8333, 1.0, 0.4386], ["Ga", 0.6667, 0.1667, 0.4386], ["Ga", 0.8333, 0.5, 0.4386], ["Ga", 0.0, 0.8333, 0.4386], ["Ga", 1.0, 0.3333, 0.4386], ["N", 0.0, 0.5, 0.4248], ["N", 0.1667, 0.8333, 0.4248], ["N", 0.0, 0.0, 0.4248], ["N", 0.1667, 0.3333, 0.4248], ["N", 0.3333, 0.6667, 0.4248], ["N", 0.3333, 0.1667, 0.4248], ["N", 0.5, 0.5, 0.4248], ["N", 0.6667, 0.8333, 0.4248], ["N", 0.5, 0.0, 0.4248], ["N", 0.6667, 0.3333, 0.4248], ["N", 0.8333, 0.6667, 0.4248], ["N", 0.8333, 0.1667, 0.4248], ["Ga", 0.0, 0.5, 0.3824], ["Ga", 0.1667, 0.8333, 0.3824], ["Ga", 0.0, 0.0, 0.3824], ["Ga", 0.1667, 0.3333, 0.3824], ["Ga", 0.3333, 0.6667, 0.3824], ["Ga", 0.3333, 0.1667, 0.3824], ["Ga", 0.5, 0.5, 0.3824], ["Ga", 0.6667, 0.8333, 0.3824], ["Ga", 0.5, 0.0, 0.3824], ["Ga", 0.6667, 0.3333, 0.3824], ["Ga", 0.8333, 0.6667, 0.3824], ["Ga", 0.8333, 0.1667, 0.3824], ["N", 0.1667, 0.6667, 0.3686], ["N", 0.3333, 1.0, 0.3686], ["N", 0.1667, 0.1667, 0.3686], ["N", 0.3333, 0.5, 0.3686], ["N", 0.5, 0.8333, 0.3686], ["N", 0.5, 0.3333, 0.3686], ["N", 0.6667, 0.6667, 0.3686], ["N", 0.8333, 1.0, 0.3686], ["N", 0.6667, 0.1667, 0.3686], ["N", 0.8333, 0.5, 0.3686], ["N", 0.0, 0.8333, 0.3686], ["N", 1.0, 0.3333, 0.3686], ["H", 0.3333, 1.0, 0.3465], ["H", 0.1667, 0.1667, 0.3465], ["H", 0.3333, 0.5, 0.3465], ["H", 0.5, 0.8333, 0.3465], ["H", 0.6667, 0.6667, 0.3465], ["H", 0.6667, 0.1667, 0.3465], ["H", 0.8333, 0.5, 0.3465], ["H", 0.0, 0.8333, 0.3465], ["H", 1.0, 0.3333, 0.3465], ["Ga", 0.0003, 0.5013, 0.9981], ["Ga", 0.1687, 0.8278, 0.9978], ["Ga", 0.996, 0.9993, 0.9992], ["Ga", 0.1671, 0.328, 0.0015], ["Ga", 0.326, 0.6602, 0.9997], ["Ga", 0.3278, 0.1583, 0.0002], ["Ga", 0.499, 0.4998, 0.0021], ["Ga", 0.67, 0.8314, 0.0015], ["Ga", 0.5017, 0.0016, 0.9996], ["Ga", 0.6688, 0.3271, 0.999], ["Ga", 0.8283, 0.6602, 0.0004], ["Ga", 0.8308, 0.163, 0.9994], ["N", 0.1635, 0.6639, 0.0142], ["N", 0.3319, 0.9942, 0.0139], ["N", 0.1641, 0.1608, 0.0148], ["N", 0.3312, 0.4972, 0.0151], ["N", 0.4981, 0.8297, 0.0117], ["N", 0.4988, 0.3286, 0.0119], ["N", 0.6664, 0.6638, 0.0156], ["N", 0.8334, 0.9999, 0.015], ["N", 0.6669, 0.1632, 0.0147], ["N", 0.8332, 0.4966, 0.0139], ["N", 0.9999, 0.8308, 0.0109], ["N", 0.9995, 0.3327, 0.0118], ["Ga", 0.1658, 0.6664, 0.056], ["Ga", 0.3329, 0.9987, 0.0559], ["Ga", 0.1662, 0.1657, 0.0565], ["Ga", 0.3329, 0.5, 0.0567], ["Ga", 0.4995, 0.833, 0.0554], ["Ga", 0.5002, 0.3323, 0.0555], ["Ga", 0.6671, 0.6665, 0.057], ["Ga", 0.8339, 0.0007, 0.0565], ["Ga", 0.6668, 0.1663, 0.0563], ["Ga", 0.8336, 0.4994, 0.0559], ["Ga", 0.0006, 0.8333, 0.055], ["Ga", 0.9995, 0.3337, 0.0553], ["N", 0.0, 0.5, 0.0701], ["N", 0.1667, 0.8333, 0.0701], ["N", 0.0, 0.0, 0.0701], ["N", 0.1667, 0.3333, 0.0701], ["N", 0.3333, 0.6667, 0.0701], ["N", 0.3333, 0.1667, 0.0701], ["N", 0.5, 0.5, 0.0701], ["N", 0.6667, 0.8333, 0.0701], ["N", 0.5, 0.0, 0.0701], ["N", 0.6667, 0.3333, 0.0701], ["N", 0.8333, 0.6667, 0.0701], ["N", 0.8333, 0.1667, 0.0701], ["Ga", 0.0, 0.5, 0.1124], ["Ga", 0.1667, 0.8333, 0.1124], ["Ga", 0.0, 0.0, 0.1124], ["Ga", 0.1667, 0.3333, 0.1124], ["Ga", 0.3333, 0.6667, 0.1124], ["Ga", 0.3333, 0.1667, 0.1124], ["Ga", 0.5, 0.5, 0.1124], ["Ga", 0.6667, 0.8333, 0.1124], ["Ga", 0.5, 0.0, 0.1124], ["Ga", 0.6667, 0.3333, 0.1124], ["Ga", 0.8333, 0.6667, 0.1124], ["Ga", 0.8333, 0.1667, 0.1124], ["N", 0.1667, 0.6667, 0.1263], ["N", 0.3333, 1.0, 0.1263], ["N", 0.1667, 0.1667, 0.1263], ["N", 0.3333, 0.5, 0.1263], ["N", 0.5, 0.8333, 0.1263], ["N", 0.5, 0.3333, 0.1263], ["N", 0.6667, 0.6667, 0.1263], ["N", 0.8333, 1.0, 0.1263], ["N", 0.6667, 0.1667, 0.1263], ["N", 0.8333, 0.5, 0.1263], ["N", 0.0, 0.8333, 0.1263], ["N", 1.0, 0.3333, 0.1263], ["Ga", 0.1667, 0.6667, 0.1686], ["Ga", 0.3333, 1.0, 0.1686], ["Ga", 0.1667, 0.1667, 0.1686], ["Ga", 0.3333, 0.5, 0.1686], ["Ga", 0.5, 0.8333, 0.1686], ["Ga", 0.5, 0.3333, 0.1686], ["Ga", 0.6667, 0.6667, 0.1686], ["Ga", 0.8333, 1.0, 0.1686], ["Ga", 0.6667, 0.1667, 0.1686], ["Ga", 0.8333, 0.5, 0.1686], ["Ga", 0.0, 0.8333, 0.1686], ["Ga", 1.0, 0.3333, 0.1686], ["N", 0.0, 0.5, 0.1825], ["N", 0.1667, 0.8333, 0.1825], ["N", 0.0, 0.0, 0.1825], ["N", 0.1667, 0.3333, 0.1825], ["N", 0.3333, 0.6667, 0.1825], ["N", 0.3333, 0.1667, 0.1825], ["N", 0.5, 0.5, 0.1825], ["N", 0.6667, 0.8333, 0.1825], ["N", 0.5, 0.0, 0.1825], ["N", 0.6667, 0.3333, 0.1825], ["N", 0.8333, 0.6667, 0.1825], ["N", 0.8333, 0.1667, 0.1825], ["Ga", 0.0, 0.5, 0.2248], ["Ga", 0.1667, 0.8333, 0.2248], ["Ga", 0.0, 0.0, 0.2248], ["Ga", 0.1667, 0.3333, 0.2248], ["Ga", 0.3333, 0.6667, 0.2248], ["Ga", 0.3333, 0.1667, 0.2248], ["Ga", 0.5, 0.5, 0.2248], ["Ga", 0.6667, 0.8333, 0.2248], ["Ga", 0.5, 0.0, 0.2248], ["Ga", 0.6667, 0.3333, 0.2248], ["Ga", 0.8333, 0.6667, 0.2248], ["Ga", 0.8333, 0.1667, 0.2248], ["N", 0.1667, 0.6667, 0.2387], ["N", 0.3333, 1.0, 0.2387], ["N", 0.1667, 0.1667, 0.2387], ["N", 0.3333, 0.5, 0.2387], ["N", 0.5, 0.8333, 0.2387], ["N", 0.5, 0.3333, 0.2387], ["N", 0.6667, 0.6667, 0.2387], ["N", 0.8333, 1.0, 0.2387], ["N", 0.6667, 0.1667, 0.2387], ["N", 0.8333, 0.5, 0.2387], ["N", 0.0, 0.8333, 0.2387], ["N", 1.0, 0.3333, 0.2387], ["H", 0.3333, 1.0, 0.2608], ["H", 0.1667, 0.1667, 0.2608], ["H", 0.3333, 0.5, 0.2608], ["H", 0.5, 0.8333, 0.2608], ["H", 0.6667, 0.6667, 0.2608], ["H", 0.6667, 0.1667, 0.2608], ["H", 0.8333, 0.5, 0.2608], ["H", 0.0, 0.8333, 0.2608], ["H", 1.0, 0.3333, 0.2608], ["O", 0.3661, 0.5235, 0.8097], ["Al", 0.7994, 0.7908, 0.7191], ["O", 0.5075, 0.338, 0.819], ["Al", 0.7371, 0.5842, 0.7653], ["O", 0.8099, 0.493, 0.6773], ["Al", 0.3416, 0.3108, 0.8961], ["O", 0.952, 0.036, 0.7478], ["Al", 0.5848, 0.9063, 0.7239], ["O", 0.5473, 0.1834, 0.8621], ["O", 0.7791, 0.4988, 0.9098], ["O", 0.9059, 0.7279, 0.7002], ["Al", 0.8922, 0.6032, 0.8803], ["Al", 0.8189, 0.988, 0.9422], ["O", 0.3825, 0.1679, 0.6473], ["Al", 0.4869, 0.8593, 0.6685], ["Al", 0.6892, 0.4694, 0.8271], ["Al", 0.6463, 0.3331, 0.8911], ["O", 0.7463, 0.8767, 0.858], ["O", 0.2108, 0.8215, 0.958], ["Al", 0.4446, 0.4509, 0.8321], ["O", 0.1116, 0.5483, 0.7983], ["O", 0.1861, 0.171, 0.9083], ["Ti", 0.5644, 0.1014, 0.7734], ["O", 0.6795, 0.2852, 0.6448], ["Al", 0.677, 0.1343, 0.8515], ["Al", 0.152, 0.6485, 0.8756], ["O", 0.6166, 0.1449, 0.814], ["Al", 0.0625, 0.0799, 0.7155], ["Al", 0.2899, 0.0865, 0.7625], ["O", 0.6332, 0.7929, 0.7982], ["O", 0.2486, 0.628, 0.9062], ["O", 0.6239, 0.5865, 0.832], ["Al", 0.7201, 0.7674, 0.829], ["O", 0.2032, 0.1705, 0.7437], ["O", 0.7442, 0.4447, 0.8596], ["Ti", 0.8108, 0.9001, 0.7747], ["O", 0.7793, 0.612, 0.9612], ["O", 0.5195, 0.0001, 0.6437], ["O", 0.874, 0.8331, 0.8079], ["O", 0.3495, 0.9908, 0.9087], ["Al", 0.327, 0.4915, 0.9484], ["O", 0.022, 0.0349, 0.8464], ["Al", 0.9611, 0.1478, 0.8308], ["O", 0.2873, 0.8104, 0.861], ["O", 0.6531, 0.8587, 0.6479], ["O", 0.3778, 0.4389, 0.7043], ["O", 0.0131, 0.4894, 0.6471], ["Ti", 0.2199, 0.8908, 0.703], ["Al", 0.3261, 0.5462, 0.8834], ["Al", 0.4665, 0.1628, 0.8256], ["O", 0.4692, 0.7507, 0.7026], ["O", 0.8977, 0.0719, 0.7954], ["Ti", 0.082, 0.1811, 0.7731], ["O", 0.646, 0.6458, 0.7031], ["Al", 0.6666, 0.1366, 0.9387], ["O", 0.2311, 0.3496, 0.6457], ["Ti", 0.6415, 0.847, 0.8938], ["O", 0.2726, 0.6071, 0.9614], ["Al", 0.2876, 0.8867, 0.8174], ["O", 0.3399, 0.4563, 0.9132], ["O", 0.8599, 0.9549, 0.9071], ["O", 0.3448, 0.3975, 0.8627], ["Ti", 0.9256, 0.5629, 0.7112], ["O", 0.0416, 0.5355, 0.7383], ["O", 0.9939, 0.0397, 0.9598], ["O", 0.1259, 0.8473, 0.6479], ["O", 0.7013, 0.2206, 0.9058], ["Al", 0.8447, 0.3507, 0.6636], ["O", 0.351, 0.613, 0.7554], ["O", 0.8167, 0.5478, 0.7987], ["O", 0.1995, 0.5286, 0.8564], ["O", 0.5717, 0.505, 0.6461], ["Al", 0.4331, 0.7997, 0.8474], ["O", 0.8487, 0.1801, 0.8496], ["O", 0.2789, 0.1056, 0.9613], ["O", 0.5028, 0.0437, 0.9604], ["Al", 0.9135, 0.9182, 0.8747], ["O", 0.7127, 0.2241, 0.7532], ["Ti", 0.8048, 0.0098, 0.6667], ["O", 0.9954, 0.5377, 0.958], ["Ti", 0.5075, 0.1442, 0.6659], ["O", 0.0721, 0.2322, 0.7003], ["Al", 0.1875, 0.4685, 0.8214], ["O", 0.1769, 0.4887, 0.693], ["Al", 0.8222, 0.4876, 0.9448], ["Al", 0.1641, 0.5335, 0.762], ["Al", 0.0025, 0.6184, 0.8135], ["Al", 0.1612, 0.1554, 0.9446], ["O", 0.9584, 0.9923, 0.6461], ["Al", 0.0542, 0.9381, 0.8182], ["Al", 0.1546, 0.6558, 0.9358], ["O", 0.7534, 0.4852, 0.7369], ["O", 0.3291, 0.7063, 0.6496], ["Al", 0.0399, 0.3679, 0.7176], ["O", 0.7235, 0.8285, 0.9636], ["O", 0.6886, 0.8458, 0.7404], ["O", 0.6635, 0.0, 0.6918], ["O", 0.5516, 0.9613, 0.8645], ["O", 0.4762, 0.6978, 0.8689], ["O", 0.4968, 0.5457, 0.9632], ["O", 0.8385, 0.7195, 0.6462], ["Al", 0.4786, 0.6474, 0.783], ["O", 0.2323, 0.9332, 0.7399], ["O", 0.0477, 0.6599, 0.9044], ["Al", 0.2252, 0.3647, 0.6818], ["O", 0.4943, 0.3199, 0.9037], ["O", 0.117, 0.6945, 0.6942], ["O", 0.5644, 0.569, 0.7624], ["O", 0.6279, 0.6982, 0.912], ["O", 0.802, 0.1264, 0.9601], ["O", 0.3865, 0.8027, 0.8118], ["O", 0.3717, 0.0384, 0.7925], ["Al", 0.6313, 0.2983, 0.7329], ["Al", 0.3356, 0.9937, 0.9444], ["O", 0.8504, 0.1848, 0.6491], ["O", 0.7119, 0.3209, 0.9606], ["Ti", 0.471, 0.5968, 0.7218], ["O", 0.0053, 0.5954, 0.8507], ["O", 0.395, 0.9502, 0.6889], ["O", 0.2092, 0.3215, 0.9625], ["O", 0.1043, 0.806, 0.8107], ["O", 0.3132, 0.0273, 0.8428], ["O", 0.5721, 0.2475, 0.6981], ["O", 0.098, 0.3496, 0.7538], ["O", 0.9022, 0.7598, 0.8682], ["O", 0.1268, 0.9902, 0.6933], ["O", 0.8946, 0.3623, 0.7007], ["Ti", 0.7109, 0.585, 0.6708], ["Al", 0.6605, 0.6622, 0.9464], ["Al", 0.994, 0.8681, 0.6661], ["O", 0.1528, 0.0708, 0.792], ["Al", 0.1661, 0.6052, 0.6687], ["O", 0.8458, 0.7597, 0.7549], ["O", 0.6474, 0.9606, 0.923], ["O", 0.5183, 0.9463, 0.7536], ["Al", 0.3993, 0.0006, 0.8742], ["O", 0.4784, 0.2075, 0.7548], ["O", 0.8794, 0.9441, 0.6965], ["O", 0.1061, 0.2898, 0.8129]]}, "definitions": "The barrier for holes is the channel's valence edge less the insulator's, and that for electrons is the insulator's conduction edge less the channel's. By our own rule, the glass's valence edge passes over one filled level for every 20 anions, which in oxides usually puts it 0.2 to 0.7 eV under the highest, and with nitrogen can put it further. Its conduction edge passes over up to as many empty levels that are spread over fewer than ten atoms.", "run_times": ["r²SCAN and HSE06 on the channel's crystal (4 atoms): 11 s on 16 vCPUs (Intel Xeon).", "melt, quench and vibrations of the glass with PET-MAD, 6 runs (117 atoms): 1,139 to 1,204 s each on 4 vCPUs (Intel Xeon).", "r²SCAN relaxation of the glass in the DFT code, 6 runs (117 atoms): 172 to 680 s each on 16 vCPUs (AMD EPYC, Intel Xeon).", "levels of the glass in the DFT code, once with HSE06 and twice with dielectric-dependent PBE0, 6 runs (117 atoms): 210 to 465 s each on 16 vCPUs (AMD EPYC).", "melt and quench of the insulator on the channel with PET-MAD, 10 runs (307 atoms): 902 to 2,682 s each on 16 vCPUs (AMD EPYC, Intel Xeon).", "r²SCAN relaxation of the stack in the DFT code, 10 runs (397 atoms): 417 to 800 s each on 16 vCPUs (AMD EPYC, Intel Xeon)."]}